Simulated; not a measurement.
{"subject": "A step of wet etching: the Si–Si bond of Si(OH)₃–SiF₃, attacked in water by peracetic acid, as an oxidant, with 3 further water molecules", "context": "The cluster is a free molecule that stands for one site of silicon, with no lattice to hold it. The etchant is met in mixtures of HF, H₂O₂ and acetic acid. Clusters and etchants are crossed systematically, so this needn't be a workable etch, and one step's rate isn't a film's etch rate.", "cluster_smiles": "O[Si:1](O)(O)[Si:2](F)(F)F", "etchant_smiles": "[OH:3][O:4]C(C)=O", "numbered_atoms": "1 is the centre, 2 leaves it, and 3 or an atom like it attacks, and parts from 4. Protons on N, O, S and halogens are free to move, so the names are of the starting forms.", "total_charge": 0, "method": {"search": "A learned potential (OrbMol-v2), with a correction for the solvent that we fitted to DFT, searched at random for the complexes, intermediates and saddles, with protons passing directly or by way of the other molecules. It kept only paths on which the named etchant breaks the named bond, though a water may bind the centre too, and which leave the cluster's other bonds whole. So an attack by another of the molecules, on another bond or on a capping group may be faster. Most of that search ran on a quicker network that we taught to copy the potential, which then refined the lowest. All structures are closed shells, so no path by way of radicals, or of the solid's own electrons and holes, was searched.", "structures_and_vibrations": "B3LYP-D4 in PySCF, in a C-PCM continuum of water with SMD's radii (but at least 2 Å for metals), then converged the lowest candidates, followed each saddle downhill to both its ends by relaxations in short steps, and gave the vibrations, by differences of its forces. Its basis is def2-SVP on H to F, and def2-TZVP on heavier atoms without the main groups' f functions, with diffuse functions on N, chalcogens and halogens. Every structure, vibration and energy here is from DFT or beyond. ", "energies": "Final energies are single points by PySCF, in the def2-TZVPD basis with density fitting, in SMD's continuum of water at 25 °C, with SMD18's radii for Br and I and at least 2 Å for each metal. Elements past Kr have def2's scalar-relativistic core potentials, and there is no other relativity, no spin–orbit coupling and no counterpoise correction. The second continuum is C-PCM, with 1.2 times the van der Waals radii (1.32 Å for H, and at least 2.4 Å for metals) and no surface tensions. The values in a vacuum are on the same structures. There most ions with two or more negative charges don't bind their last electrons, which only the basis holds in. CCSD(T) is a composite estimate of its basis limit in a vacuum, with ωB97M-V's solvation energy added: Hartree–Fock in quadruple zeta, MP2's correlation extrapolated from triple and quadruple zeta (both by PySCF), and Psi4's DLPNO-CCSD(T) less its local MP2 in triple zeta, with its normal cut-offs, but for a tight one on pairs and looser ones on triples. The bases are jun-cc-pV(n+d)Z for H, B to F and Al to Cl, cc-pwCVnZ for the d block, and aug-cc-pwCVnZ less its highest diffuse shell for the heavier p block, with core potentials from Cu on. The d block's outer cores and the heavier p block's d shells are correlated, and other cores are frozen. On 14 small reactions of ours, the local approximation was 0.014 eV (0.6% of their mean size) from canonical CCSD(T) on average, and at most 0.04 eV (3%), and bound every complex a little too weakly.", "charges_and_bond_orders": "Charges, Wiberg's bond orders (both in intrinsic atomic orbitals) and frontier levels are ωB97M-V's in SMD. Atoms are numbered by their lines in that point's own structure, and angles are in degrees.", "free_energies": "A free energy adds to each method's energy the zero-point and thermal terms of a rigid rotor and harmonic oscillator, with Grimme's free-rotor entropy for soft modes, at 1 mol/L. Each state is the lowest arrangement that was found for it, with no symmetry number or entropy of conformers, so values are for one bond. Changes of conformer and of hydrogen bonds, the moves of protons away from an intermediate's centre or within the reactants' and products' complexes, and a metal's uptake of water are all taken to be fast.", "barriers_and_rates": "The barrier is the largest rise in free energy along the path, from the separate reactants, their complex, or any intermediate that is reached before that rise's top. B3LYP-D4, with estimated thermal terms, judges which minima off the path are so reached. But where such a minimum seemed deep enough to raise the barrier, and its way in lay within about 30 kJ/mol of that top, ωB97M-V at 25 °C settles it for all methods. Every method's barrier is along the path that is lowest by ωB97M-V, which needn't be its own lowest. Rates are Eyring's, with no tunnelling or recrossing. The continuum is that of pure water at 25 °C at every temperature, which is a rough stand-in for a hot or concentrated bath, and its own entropy is counted in the energy. Bringing molecules together costs a gas's entropy here, so a barrier from the separate reactants probably grows too fast with temperature, by roughly 15 kJ/mol in 100 K, and these rates give no reliable activation energy."}, "known_errors": "These calculations missed their check against measurements, in every method. On 31 measured rates of molecules in water, ωB97M-V's barriers are 13 kJ/mol (17%) off on average, which is over a hundredfold in rate. It orders 49 of 53 clearly different pairs of molecules' rates rightly, but its differences are about as far off as the measured ones are large. Against 19 etch rates of Si, Ge and their compounds, each taken as one site's barrier, it's 27 kJ/mol (30%) off, and orders only 16 of 21 clear pairs rightly, so it doesn't predict selectivities. Its 22 activation energies are 30 kJ/mol (51%) too low on average. No molecule tested an oxidation, fluoride's attack on Si, or any bond of Si or Ge but Si–O, and nothing tested HfO₂, ZrO₂, a low-k film or any III–V compound but AlN. For Si–Si and Si–H bonds, ωB97M-V's barriers are 4 kJ/mol (5%) off on average against five etch rates of silicon, in baths with no oxidant. In our oxidations by peroxides, ωB97M-V is on average 14 kJ/mol (about 12% of the barrier) above CCSD(T) at 100 highest saddles whose O–O is over 1.7 Å, by up to 49, but on average level with it at 292 shorter ones. So a barrier with a long O–O is probably too high, and its choice between two mechanisms with unlike O–O lengths is unreliable. The products' complex is the lowest oxidised form that was found, which may lie further steps beyond the last saddle. In our own tests, three new searches in place of the one, with an earlier and less thorough way of following them up, moved 102 barriers by 4 kJ/mol (6%) on average, 13 of them by over 10, and by at most 26. Converging and vibrating the structures again in a triple-zeta basis on every atom moved 21 smaller cases' barriers by 1.2 kJ/mol (1.4%) on average, and by at most 4. The forces leave out the grid's response. Adding it, on a finer grid, moved 34 structures' free energies by 0.3 kJ/mol on average (0.4% of a typical barrier), and by at most 3.", "separate_reactants": {"about": "The zero of every level is the cluster alone at 1 mol/L, and the etchant together with its waters at 1 mol/L, each in the continuum.", "cluster": {"centre": "Si2", "centre's_charge": 1.54, "centre's_neighbours": [{"atoms": "Si2–Si5", "group": "Si(F)(F)(F), which leaves", "length_ang": 2.335, "bond_order": 0.81, "charge": 1.6}, {"atoms": "Si2–O1", "group": "OH", "length_ang": 1.63, "bond_order": 0.78, "charge": -0.9, "hydrogen_bonds_accepted": 0, "angle_from_the_leaving_atom": 102}, {"atoms": "Si2–O3", "group": "OH", "length_ang": 1.631, "bond_order": 0.75, "charge": -0.91, "hydrogen_bonds_accepted": 0, "angle_from_the_leaving_atom": 111}, {"atoms": "Si2–O4", "group": "OH", "length_ang": 1.631, "bond_order": 0.75, "charge": -0.91, "hydrogen_bonds_accepted": 0, "angle_from_the_leaving_atom": 111}], "highest_filled_eV": -11.007, "lowest_empty_eV": 0.698}, "etchant_with_its_waters": {"molecules": "C₂H₄O₃ + 3 H₂O", "highest_filled_eV": -11.032}}, "mechanism": "oxidation in several steps", "lowest_path_found": [{"point": "the reactants' complex", "molecules": "Si₂H₃O₃F₃ + C₂H₄O₃ + 3 H₂O", "free_energy_at_25_C_kJ_per_mol": {"ωB97M-V": 8.5, "PBE0-D3(BJ)": 9.2, "r²SCAN-D4": 3.2, "LC-ωPBE-D3(BJ)": 12.6, "ωB97M-V in C-PCM": 9.2}, "energy_without_thermal_terms_by_ωB97M-V_kJ_per_mol": -53.5, "centre": "Si2", "centre's_charge": 1.52, "centre's_neighbours": [{"atoms": "Si2–Si5", "group": "Si(F)(F)(F), which leaves", "length_ang": 2.341, "bond_order": 0.81, "charge": 1.58}, {"atoms": "Si2–O1", "group": "OH", "length_ang": 1.62, "bond_order": 0.79, "charge": -0.93, "hydrogen_bonds_accepted": 0, "angle_from_the_leaving_atom": 107}, {"atoms": "Si2–O3", "group": "OH", "length_ang": 1.636, "bond_order": 0.75, "charge": -0.9, "hydrogen_bonds_accepted": 1, "angle_from_the_leaving_atom": 110}, {"atoms": "Si2–O4", "group": "OH", "length_ang": 1.641, "bond_order": 0.73, "charge": -0.91, "hydrogen_bonds_accepted": 0, "angle_from_the_leaving_atom": 109}]}, {"point": "saddle 1", "what": "Between the two ends of its descents, Si5–O9 forms and H28 moves from O9 to O16.", "unstable_mode_per_cm": "446i", "that_mode_mostly_changes": ["O9–H28", "O16–H28"], "free_energy_at_25_C_kJ_per_mol": {"ωB97M-V": 24.5, "PBE0-D3(BJ)": 20.9, "r²SCAN-D4": 12.1, "LC-ωPBE-D3(BJ)": 25.4, "ωB97M-V in C-PCM": 32.0}, "energy_without_thermal_terms_by_ωB97M-V_kJ_per_mol": -34.8, "centre": "Si2", "centre's_charge": 1.51, "centre's_neighbours": [{"atoms": "Si2–Si5", "group": "Si(F)(F)(F)(O), which leaves", "length_ang": 2.346, "bond_order": 0.8, "charge": 1.54}, {"atoms": "Si2–O1", "group": "OH", "length_ang": 1.639, "bond_order": 0.74, "charge": -0.9, "hydrogen_bonds_accepted": 1, "angle_from_the_leaving_atom": 111}, {"atoms": "Si2–O3", "group": "OH", "length_ang": 1.632, "bond_order": 0.77, "charge": -0.93, "hydrogen_bonds_accepted": 0, "angle_from_the_leaving_atom": 110}, {"atoms": "Si2–O4", "group": "OH", "length_ang": 1.644, "bond_order": 0.73, "charge": -0.91, "hydrogen_bonds_accepted": 0, "angle_from_the_leaving_atom": 111}], "other_changing_bonds": [{"atoms": "Si5–O9", "length_ang": 2.251, "bond_order": 0.23}, {"atoms": "O9–H28", "length_ang": 1.216, "bond_order": 0.41}, {"atoms": "O16–H28", "length_ang": 1.196, "bond_order": 0.43}]}, {"point": "intermediate 1", "what": "an intermediate with the bond whole", "molecules": "Si₂C₂H₆O₆F₃⁻ + H₃O⁺ + 2 H₂O", "free_energy_at_25_C_kJ_per_mol": {"ωB97M-V": 9.7, "PBE0-D3(BJ)": 5.5, "r²SCAN-D4": -6.3, "LC-ωPBE-D3(BJ)": 13.0, "ωB97M-V in C-PCM": 17.5}, "energy_without_thermal_terms_by_ωB97M-V_kJ_per_mol": -56.7, "centre": "Si2", "centre's_charge": 1.46, "centre's_neighbours": [{"atoms": "Si2–Si5", "group": "Si(F)(F)(F)(O), which leaves", "length_ang": 2.367, "bond_order": 0.77, "charge": 1.57}, {"atoms": "Si2–O1", "group": "OH", "length_ang": 1.636, "bond_order": 0.77, "charge": -0.93, "hydrogen_bonds_accepted": 0, "angle_from_the_leaving_atom": 114}, {"atoms": "Si2–O3", "group": "OH", "length_ang": 1.676, "bond_order": 0.65, "charge": -0.87, "hydrogen_bonds_accepted": 1, "angle_from_the_leaving_atom": 113}, {"atoms": "Si2–O4", "group": "OH", "length_ang": 1.646, "bond_order": 0.75, "charge": -0.91, "hydrogen_bonds_accepted": 0, "angle_from_the_leaving_atom": 111}], "imaginary_modes_counted_as_real_per_cm": ["18i"]}, {"point": "saddle 2", "what": "Between the two ends of its descents, Si2–O9 forms, Si2–Si5 breaks, O9–O10 breaks and H27 moves from O16 to O13.", "unstable_mode_per_cm": "428i", "that_mode_mostly_changes": ["O9–O10", "Si2–O9"], "free_energy_at_25_C_kJ_per_mol": {"ωB97M-V": 31.6, "PBE0-D3(BJ)": 17.6, "r²SCAN-D4": -15.7, "LC-ωPBE-D3(BJ)": 49.4, "ωB97M-V in C-PCM": 40.5}, "energy_without_thermal_terms_by_ωB97M-V_kJ_per_mol": -30.8, "centre": "Si2", "centre's_charge": 1.49, "centre's_neighbours": [{"atoms": "Si2–Si5", "group": "Si(F)(F)(F)(O), which leaves", "length_ang": 2.436, "bond_order": 0.62, "charge": 1.66}, {"atoms": "Si2–O1", "group": "OH", "length_ang": 1.629, "bond_order": 0.78, "charge": -0.93, "hydrogen_bonds_accepted": 0, "angle_from_the_leaving_atom": 119}, {"atoms": "Si2–O3", "group": "OH", "length_ang": 1.678, "bond_order": 0.64, "charge": -0.87, "hydrogen_bonds_accepted": 1, "angle_from_the_leaving_atom": 110}, {"atoms": "Si2–O4", "group": "OH", "length_ang": 1.65, "bond_order": 0.74, "charge": -0.91, "hydrogen_bonds_accepted": 0, "angle_from_the_leaving_atom": 109}, {"atoms": "Si2–O9", "group": "O(O)(Si)", "length_ang": 2.493, "bond_order": 0.18, "charge": -0.57, "hydrogen_bonds_accepted": 0, "angle_from_the_leaving_atom": 41}], "other_changing_bonds": [{"atoms": "Si5–O9", "length_ang": 1.713, "bond_order": 0.63}, {"atoms": "O9–O10", "length_ang": 1.619, "bond_order": 0.71}]}, {"point": "the products' complex", "molecules": "Si₂H₃O₄F₃ + C₂H₄O₂ + 3 H₂O", "free_energy_at_25_C_kJ_per_mol": {"ωB97M-V": -576.5, "PBE0-D3(BJ)": -557.0, "r²SCAN-D4": -570.7, "LC-ωPBE-D3(BJ)": -566.6, "ωB97M-V in C-PCM": -571.8}, "energy_without_thermal_terms_by_ωB97M-V_kJ_per_mol": -644.8, "centre": "Si2", "centre's_charge": 1.96, "centre's_neighbours": [{"atoms": "Si2–Si5", "group": "Si(F)(F)(F)(O), which leaves", "length_ang": 3.142, "bond_order": 0, "charge": 2.14}, {"atoms": "Si2–O1", "group": "OH", "length_ang": 1.635, "bond_order": 0.74, "charge": -0.91, "hydrogen_bonds_accepted": 1}, {"atoms": "Si2–O3", "group": "OH", "length_ang": 1.62, "bond_order": 0.79, "charge": -0.92, "hydrogen_bonds_accepted": 0}, {"atoms": "Si2–O4", "group": "OH", "length_ang": 1.614, "bond_order": 0.8, "charge": -0.92, "hydrogen_bonds_accepted": 0}, {"atoms": "Si2–O9", "group": "O(Si)", "length_ang": 1.66, "bond_order": 0.62, "charge": -1.02, "hydrogen_bonds_accepted": 0}], "imaginary_modes_counted_as_real_per_cm": ["7i"]}], "barrier": {"at_25_C_kJ_per_mol": {"ωB97M-V": 31.6, "PBE0-D3(BJ)": 20.9, "r²SCAN-D4": 12.1, "LC-ωPBE-D3(BJ)": 49.4, "ωB97M-V in C-PCM": 40.5}, "range_over_the_methods_kJ_per_mol": 37.3, "that_range_as_percent_of_ωB97M-V's_barrier": 118, "by_ωB97M-V_it_runs": "from the separate reactants to saddle 2", "its_parts_by_ωB97M-V_kJ_per_mol": {"energy_in_a_vacuum": 0.8, "the_continuum": -31.6, "zero_point_energy": 4.3, "thermal_enthalpy": -1.9, "minus_T_times_entropy": 60.0}, "the_same_rise_by_the_structures'_B3LYP-D4_kJ_per_mol": 6.7}, "rates": [{"celsius": 25, "barrier_by_ωB97M-V_kJ_per_mol": 31.6, "log10_of_the_rate_per_second_with_1_mol_per_L_of_etchant": {"ωB97M-V": 7.3, "PBE0-D3(BJ)": 9.1, "r²SCAN-D4": 10.7, "LC-ωPBE-D3(BJ)": 4.1, "ωB97M-V in C-PCM": 5.7}, "log10_of_the_dilute_rate_constant_from_the_separate_reactants_by_ωB97M-V_L_per_mol_s": 7.3}, {"celsius": 80, "barrier_by_ωB97M-V_kJ_per_mol": 43.0, "log10_of_the_rate_per_second_with_1_mol_per_L_of_etchant": {"ωB97M-V": 6.5, "PBE0-D3(BJ)": 8.1, "r²SCAN-D4": 9.4, "LC-ωPBE-D3(BJ)": 3.9, "ωB97M-V in C-PCM": 5.2}}], "net_reaction": {"about": "That bond's reaction with the neutral reagent, between separate molecules in the continuum with no explicit water, each at 1 mol/L but for water, which is pure. The path's own products may differ from these, as by taking up water. Against eight measured equilibria, ωB97M-V's net reactions are 28 kJ/mol (109%) too favourable for the four in which HF replaces a borate's OH, and 6 (47%) off on average for the rest.", "smiles": "CC(=O)OO + O[Si](O)(O)[Si](F)(F)F >> CC(=O)O + O[Si](O)(O)O[Si](F)(F)F", "free_energy_at_25_C_kJ_per_mol": {"ωB97M-V": -583.7, "PBE0-D3(BJ)": -558.8, "r²SCAN-D4": -569.5, "LC-ωPBE-D3(BJ)": -573.3, "CCSD(T)": -596.4, "ωB97M-V in C-PCM": -584.3}, "energy_without_thermal_terms_by_ωB97M-V_kJ_per_mol": -592.0}, "starts_in_the_search": 7219, "series": ["Si(OH)₃ bound to a substituted Si, in which what changes is the group that leaves", "Si(OH)₃–SiF₃ with each etchant"], "structures_ang": {"the separate cluster": ["O 1.363 -0.586 1.087", "Si 0.091 0.315 0.614", "O -1.207 0.254 1.600", "O 0.373 1.918 0.498", "Si -0.400 -0.591 -1.482", "F 0.739 -0.324 -2.577", "F -1.744 0.005 -2.119", "F -0.609 -2.180 -1.470", "H 1.799 -0.452 1.944", "H -1.542 -0.602 1.909", "H 1.137 2.242 -0.004"], "the reactants' complex": ["O 1.321 -1.036 1.809", "Si -0.138 -0.380 2.070", "O -0.429 1.012 1.262", "O -0.244 -0.062 3.676", "Si -1.726 -2.000 1.490", "F -1.146 -3.405 0.977", "F -2.812 -1.547 0.399", "F -2.628 -2.417 2.759", "O -0.209 -1.227 -0.817", "O -1.011 -1.051 -1.984", "C -1.584 0.168 -2.057", "C -2.463 0.275 -3.263", "O -1.401 1.048 -1.238", "O 1.751 2.770 0.936", "O 3.145 0.486 0.586", "O 2.160 -0.664 -1.672", "H 2.053 -0.502 1.392", "H -0.712 0.959 0.311", "H -1.037 0.378 4.021", "H 2.608 -0.201 -0.921", "H -3.496 0.426 -2.916", "H -2.410 -0.621 -3.893", "H -2.160 1.164 -3.836", "H 0.925 2.273 1.122", "H 1.929 3.277 1.743", "H 4.073 0.498 0.867", "H 2.785 1.402 0.730", "H 0.731 -1.008 -1.161", "H 2.125 -0.016 -2.392"], "saddle 1": ["O -0.789 -1.721 0.659", "Si -0.182 -1.949 -0.845", "O 1.417 -2.277 -0.830", "O -0.943 -3.295 -1.406", "Si -0.610 -0.107 -2.233", "F 0.606 0.803 -2.785", "F -1.973 0.753 -2.141", "F -0.948 -0.874 -3.649", "O -0.163 0.988 -0.317", "O -0.986 2.068 0.109", "C -2.012 1.672 0.882", "C -2.888 2.829 1.248", "O -2.198 0.514 1.211", "O 1.048 -1.083 2.674", "O 3.329 -0.326 -0.768", "O 1.799 0.891 1.081", "H -1.267 -0.867 0.834", "H 2.102 -1.565 -0.794", "H -0.626 -3.695 -2.230", "H 2.476 0.506 0.463", "H -3.153 2.751 2.311", "H -3.813 2.749 0.654", "H -2.406 3.791 1.037", "H 0.417 -1.483 2.035", "H 1.725 -1.761 2.826", "H 3.396 0.165 -1.604", "H 4.232 -0.622 -0.569", "H 0.817 0.985 0.404", "H 1.593 0.162 1.744"], "intermediate 1": ["O 0.939 -2.781 -0.258", "Si 0.097 -2.324 1.068", "O -1.488 -2.152 0.553", "O 0.071 -3.590 2.119", "Si 0.925 -0.372 2.118", "F 0.016 0.680 2.982", "F 2.460 0.187 2.010", "F 1.300 -1.277 3.506", "O 0.466 0.427 0.561", "O 0.725 1.858 0.538", "C -0.316 2.569 0.100", "C -0.022 4.038 0.131", "O -1.373 2.083 -0.274", "O 1.548 -0.597 -1.773", "O -0.740 -0.602 -3.215", "O -2.121 -0.260 -1.129", "H 1.242 -2.084 -0.890", "H -2.188 -2.203 1.225", "H 0.596 -3.497 2.930", "H -0.878 -1.472 -3.622", "H 1.004 4.247 0.456", "H -0.195 4.448 -0.875", "H -0.737 4.512 0.821", "H 2.451 -0.345 -2.020", "H 1.298 -0.035 -1.005", "H 0.174 -0.624 -2.833", "H -1.773 0.600 -0.729", "H -1.897 -1.005 -0.483", "H -1.582 -0.429 -2.009"], "saddle 2": ["O 1.022 -2.535 -0.445", "Si 0.216 -2.306 0.952", "O -1.415 -2.251 0.558", "O 0.493 -3.693 1.800", "Si 0.804 -0.397 2.346", "F -0.035 0.820 3.049", "F 2.376 -0.026 2.556", "F 0.673 -1.373 3.701", "O 0.586 0.150 0.738", "O 0.937 1.693 0.399", "C -0.123 2.429 0.154", "C 0.226 3.881 -0.038", "O -1.279 2.013 0.099", "O 1.477 -0.371 -2.046", "O -1.064 -0.380 -3.043", "O -2.244 -0.201 -0.816", "H 1.210 -1.760 -1.029", "H -2.063 -2.501 1.237", "H 0.427 -3.647 2.767", "H -0.107 -0.389 -2.787", "H -0.308 4.260 -0.920", "H -0.136 4.428 0.848", "H 1.306 4.038 -0.143", "H 2.259 -0.342 -2.620", "H 1.571 0.376 -1.430", "H -1.226 -1.230 -3.484", "H -1.828 0.616 -0.381", "H -1.965 -1.005 -0.269", "H -1.791 -0.297 -1.752"], "the products' complex": ["O 1.922 0.796 0.140", "Si 0.569 1.436 -0.517", "O 0.360 3.004 -0.173", "O 0.602 1.278 -2.123", "Si -1.375 -0.356 1.181", "F -0.390 -1.457 1.755", "F -1.878 0.480 2.432", "F -2.644 -1.106 0.606", "O -0.711 0.572 0.092", "O -0.257 -1.112 -3.073", "C -0.830 -1.953 -2.377", "C -2.195 -2.491 -2.685", "O -0.296 -2.450 -1.279", "O 0.173 3.299 2.532", "O 1.883 1.114 2.776", "O 2.179 -1.791 -0.783", "H 1.993 0.849 1.139", "H 0.285 3.241 0.785", "H 0.382 0.395 -2.508", "H 1.474 0.384 3.266", "H -2.874 -2.228 -1.859", "H -2.157 -3.590 -2.740", "H -2.572 -2.074 -3.626", "H 0.465 4.129 2.942", "H -0.737 3.168 2.844", "H 1.256 1.869 2.854", "H 0.660 -2.138 -1.123", "H 2.203 -0.887 -0.388", "H 2.511 -2.382 -0.089"]}, "run_times": ["search by a learned potential (OrbMol-v2) plus a model of solvation (29 atoms): 826 s on 32 vCPUs (AMD EPYC).", "convergence of saddles, with the descents to their ends, by B3LYP-D4 in C-PCM water, in PySCF, 2 runs (29 atoms): 994 to 1,066 s each on 16 vCPUs (AMD EPYC, Intel Xeon).", "relaxation of the lowest candidates by B3LYP-D4 in C-PCM water, in PySCF, 3 runs (29 atoms): 621 to 773 s each on 16 vCPUs (AMD EPYC, Intel Xeon).", "vibrations by B3LYP-D4 in C-PCM water, in PySCF, 5 runs (29 atoms): 776 to 980 s each on 32 vCPUs (AMD EPYC, Intel Xeon).", "search by a learned potential (OrbMol-v2) plus a model of solvation, 3 runs (11 to 18 atoms): 83 to 634 s each on 16 vCPUs (AMD EPYC, Intel Xeon).", "relaxation of the lowest candidates by B3LYP-D4 in C-PCM water, in PySCF, 5 runs (8 to 18 atoms): 30 to 435 s each on 4 vCPUs (AMD EPYC).", "vibrations by B3LYP-D4 in C-PCM water, in PySCF, 3 runs (8 to 11 atoms): 50 to 321 s each on 4 vCPUs (AMD EPYC, Intel Xeon).", "vibrations by B3LYP-D4 in C-PCM water, in PySCF, 2 runs (12 to 18 atoms): 113 to 214 s each on 16 vCPUs (AMD EPYC).", "search by a learned potential (OrbMol-v2) plus a model of solvation, 2 runs (8 to 9 atoms): 22 to 279 s each on 4 vCPUs (AMD EPYC).", "def2-TZVPD single points in PySCF, in four functionals in SMD water, and in ωB97M-V also in C-PCM and a vacuum, 5 runs (29 atoms): 871 to 1,417 s each on 8 vCPUs (AMD EPYC, Intel Xeon).", "def2-TZVPD single points in PySCF, in four functionals in SMD water, and in ωB97M-V also in C-PCM and a vacuum, 5 runs (8 to 18 atoms): 44 to 325 s each on 4 vCPUs (AMD EPYC)."]}